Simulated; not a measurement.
{"formula": "KAc2Cl7", "space_group": "R-3m", "property": "refractive index and optical absorption", "method": {"name": "r²SCAN+rVV10 by independent particles, moved to HSE06's gap, without excitons, local fields, phonons or spin–orbit coupling", "program": "dft", "known_error": "In our tests on 54 crystals with direct gaps over 1.2 eV, it missed the refractive index measured below the gap by 3% on average, while Abbe numbers were about a quarter too high, and absorption near the edge was often only half the measured."}, "notes": ["The onsets rest on HSE06's gap, which is too narrow in such halides, and leave out excitons, which lower a real edge and so take back part of that error. In our tests on five, that gap lay from 1.5 eV under the measured edge of absorption to 0.3 above it.", "Coordinates of k are in the reciprocal axes of the conventional cell.", "The remaining notes are on the crystal's structure and ground state.", "The gap of a halide in r²SCAN+rVV10 is typically 25 to 35% too narrow, by our tests."], "structure": {"cell": {"a": 5.097, "c": 41.97}, "sites": [["K", "3a", 0, 0, 0], ["Ac", "6c", 0, 0, 0.431], ["Cl", "3b", 0, 0, 0.5], ["Cl", "6c", 0, 0, 0.0789], ["Cl", "6c", 0, 0, 0.2173], ["Cl", "6c", 0, 0, 0.3633]], "relaxed_in": "r²SCAN+rVV10", "starting_structure": "a calculated one from the Alexandria database"}, "values": {"refractive_index_at_long_wavelengths": 1.72, "electronic_permittivity": 2.97, "refractive_index_at_589_nm": 1.75, "refractive_index_at_589_nm_by_polarisation": {"across c": 1.74, "along c": 1.76}, "birefringence_at_long_wavelengths": 0.023, "birefringence_at_589_nm": 0.026, "abbe_number": 44, "onset_of_direct_absorption_at_1_per_μm_eV": 6.42, "onset_above_band_gap_eV": 0.05, "onset_of_direct_absorption_at_10_per_μm_eV": 6.68, "direct_absorption_at_589_nm_per_μm": 0, "efficiency_of_an_ideal_solar_cell_0.5_μm_thick_by_direct_absorption_percent": 0.0}, "ground_state": {"method": "r²SCAN+rVV10", "program": "dft", "energy_above_hull_meV_per_atom": 93, "magnetic_order": "none"}, "notes_on_the_results": {"notes": ["Every transition is moved up by 0.84 eV, which makes the least direct gap 6.38 eV, as in HSE06. That is also its band gap, to within 0.02 eV.", "The transition across r²SCAN+rVV10's least direct gap, at the zone-boundary point k = (0, 0.5, 1), is weak: its Kane energy 2|p|²/m is 0.31 eV, as a mean over polarisations (0.03 across c and 0.85 along c). The first transition at that point whose mean Kane energy is 1 eV or more lies 0.98 eV higher.", "Some polarisation reaches 1 per μm at 6.38 eV, and at 6.61 eV all of them do, a spread of 0.23 eV. By axis, it is first reached at 6.61 eV across c and 6.38 eV along c.", "Up to 13 eV, the mean ε₂, smoothed by 0.1 eV, has peaks of 6.5 at 9.0 eV and 2.2 at 12.3 eV.", "The remaining notes are on the crystal's structure and ground state.", "Another structure of this formula, one built by analogy with a form of KSm₂Cl₇, in space group P2_1/c, lies 32 meV per atom below the crystal."]}, "run_times": {"this_property": ["HSE06 single point with band energies (10 atoms, 16 k-points, bands at 3 k-points): 15 s on 16 vCPUs (Intel Xeon).", "r²SCAN+rVV10 single point with independent-particle optics, 2 runs (10 atoms, 64 k-points): 41 s (1 k-point for the optics, 58 empty bands) and 6.2 min (84 empty bands, k·p interpolation between the k-points) on 4 vCPUs (Intel Xeon).", "Together these used 32 vCPU-minutes."]}}